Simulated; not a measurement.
{"formula": "GaAlTeS", "space_group": "P3m1", "property": "band gap", "method": {"name": "HSE06, without phonons or spin–orbit coupling, but for the values that name the coupling", "program": "dft", "known_error": "In our tests on 150 semiconductors to which it gave 1 to 4 eV, HSE06 missed the measured gap by 0.3 eV on average, and was up to about 1 eV too narrow in ionic ones."}, "notes": ["The change that spin–orbit coupling makes to the gap is from HSE06 made self-consistent with it.", "In our tests on 16 gaps under 4 eV, HSE06 with the coupling was 0.2 eV narrower than measured on average, and it can be 1 eV narrower in an ionic crystal."], "values": {"band_gap_eV": 1.61, "gap_type": "direct", "valence_top_at": "A", "conduction_bottom_at": "A", "least_direct_gap_eV": 1.61, "band_gap_with_spin_orbit_eV": 1.29, "least_direct_gap_with_spin_orbit_eV": 1.29}, "structure": {"cell": {"a": 3.842, "c": 8.163}, "sites": [["Ga", "1a", 0, 0, 0], ["Al", "1a", 0, 0, 0.3016], ["Te", "1b", "1/3", "2/3", 0.8325], ["S", "1c", "2/3", "1/3", 0.4104]], "relaxed_in": "r²SCAN+rVV10", "starting_structure": "a calculated one from the Alexandria database"}, "ground_state": {"method": "r²SCAN+rVV10", "program": "dft", "energy_above_hull_meV_per_atom": 107, "band_gap_eV": 1.26, "band_gap_with_spin_orbit_eV": 0.97, "magnetic_order": "none"}, "run_times": {"this_property": ["HSE06 single point with band energies, 2 runs (4 atoms): 7 s (50 k-points, bands at 1 k-point) and 17 s (196 k-points, bands at 3 k-points) on 16 vCPUs (AMD EPYC).", "HSE06+SOC single point with band energies (4 atoms, 50 k-points, bands at 1 k-point): 28 s on 16 vCPUs (AMD EPYC).", "Together these used 14 vCPU-minutes."]}}